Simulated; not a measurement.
{"formula": "HfFe4Ni15", "space_group": "P4/mmm", "property": "relaxed structure and formation energy", "method": {"name": "r²SCAN", "program": "dft", "known_error": "On magnetic metals in our tests, it missed measured formation enthalpies by 0.08 eV per atom and volumes by 2% on average. Its competing phases and elements may have used any of our builds. Put on one zero, their energies agreed within 0.13 meV per atom in nine of ten, but about one magnetic run in fifty ended in another state."}, "notes": ["A learned potential took the relaxation's first steps, and DFT finished it. No distortion of lower symmetry was looked for, except any that an order of spins or orbitals brings, so the crystal may be unstable against one.", "The values with spin–orbit coupling rest on a further run, with no atom moved and the spins started along c. All the others leave it out.", "The hull is built from a list of measured and predicted phases of these elements, in the same method. Most of those were relaxed by a learned potential and then loosely by DFT, which in a few left the potential's cell as it was.", "In our tests the cohesive energies of 22 transition metals missed by 0.4 eV per atom on average, and a compound carries its elements' errors in proportion.", "The states at the Fermi level are averaged over about 0.1 eV.", "A label such as Fe1 counts that element's sites, in the structure's order.", "Our list of phases has no other structure of this formula, so none was compared.", "r²SCAN puts the magnetic metals Cr, Fe and Co too low in energy beside many of their compounds, so one that has been made can seem unstable, most of all where that element is among its competing phases. In our tests, the formation energies of CoSb, Co₂P, Zr₂Co, HfCo₂, FeGe, FeSi and Cr₃Si lay about 0.1 to 0.2 eV per atom above measured ones, but those of Pt's alloys with Cr or Fe (CrPt₃, FePt, FePt₃ and Fe₃Pt) lay about as far below.", "r²SCAN can give a metal moments that are too large, or that the real one lacks, and can choose the wrong order."], "caution": "Some of these results are doubtful; see the notes after them.", "structure": {"cell": {"a": 3.561, "c": 17.703}, "sites": [["Hf", "1a", 0, 0, 0], ["Fe", "2g", 0, 0, 0.2071], ["Fe", "2g", 0, 0, 0.4022], ["Ni", "1c", 0.5, 0.5, 0], ["Ni", "2e", 0, 0.5, 0.5], ["Ni", "2h", 0.5, 0.5, 0.206], ["Ni", "2h", 0.5, 0.5, 0.4022], ["Ni", "4i", 0, 0.5, 0.1094], ["Ni", "4i", 0, 0.5, 0.3043]], "relaxed_in": "r²SCAN", "before_relaxation": {"source": "a calculated one from the Alexandria database", "space_group": "P4/mmm", "cell": {"a": 3.595, "c": 17.786}, "sites": [["Hf", "1a", 0, 0, 0], ["Fe", "2g", 0, 0, 0.207], ["Fe", "2g", 0, 0, 0.4021], ["Ni", "1c", 0.5, 0.5, 0], ["Ni", "2e", 0, 0.5, 0.5], ["Ni", "2h", 0.5, 0.5, 0.2061], ["Ni", "2h", 0.5, 0.5, 0.4023], ["Ni", "4i", 0, 0.5, 0.109], ["Ni", "4i", 0, 0.5, 0.3045]]}}, "values": {"formation_energy_eV_per_atom": -0.178, "energy_above_hull_meV_per_atom": 25, "cohesive_energy_eV_per_atom": 4.92, "band_gap_eV": 0.0, "states_at_fermi_level_per_eV_per_atom": 0.57, "unenhanced_sommerfeld_coefficient_mJ_per_K2_per_mol_of_atoms": 1.33, "density_g_per_cm3": 9.49, "volume_Å3_per_atom": 11.22, "magnetic_order": "ferromagnetic", "kind_of_order_is_decided_in_this_method": false, "net_moment_μB_per_formula_unit": 21.58, "formation_energy_with_spin_orbit_eV_per_atom": -0.179, "band_gap_with_spin_orbit_eV": 0.0, "states_at_fermi_level_with_spin_orbit_per_eV_per_atom": 0.55, "dimensions_of_bonding": 3, "is_polar": false, "nearest_neighbours_Å": {"Ni–Ni": 2.47, "Fe–Ni": 2.48, "Hf–Ni": 2.52}, "neighbours": {"Hf": "12 Ni (4 at 2.52 and 8 at 2.63 Å) [cuboctahedron]", "Fe1 and Fe2": "12 Ni at 2.48 to 2.52 Å [cuboctahedron]", "Ni1": "4 Hf at 2.52 Å and 8 Ni at 2.63 Å [cuboctahedron]", "Ni2 and Ni6": "4 Fe at 2.48 Å and 8 Ni at 2.48 to 2.52 Å [cuboctahedron]", "Ni3 and Ni4": "8 Ni at 2.47 to 2.49 Å and 4 Fe at 2.52 Å [cuboctahedron]", "Ni5": "8 Ni (2 at 2.47, 4 at 2.52 and 2 at 2.63 Å), 2 Fe at 2.48 Å and 2 Hf at 2.63 Å [cuboctahedron]"}, "shortest_distances_of_other_pairs_Å": {"Fe–Fe": 3.45, "Hf–Hf": 3.56, "Hf–Fe": 3.67}, "lowest_mixture_of_other_formulas": [{"formula": "FeNi3", "space_group": "Pm-3m", "share_of_atoms": 0.8, "formation_energy_eV_per_atom": -0.13, "structure_is_from": "the Materials Project"}, {"formula": "HfNi3", "space_group": "R-3m", "share_of_atoms": 0.2, "formation_energy_eV_per_atom": -0.498, "structure_is_from": "the Materials Project"}], "energy_above_that_mixture_meV_per_atom": 25}, "notes_on_the_results": {"notes": ["The formation energy is relative to hcp Hf, ferromagnetic bcc Fe and ferromagnetic fcc Ni.", "The relaxed crystal is itself among the listed phases, one from Alexandria.", "The magnetic order is undecided, since the lowest states are too close to rank with confidence."]}, "run_times": {"relaxation_and_ground_state": ["The learned potential PET-OMat, first guess at the structure, which DFT may not use (20 atoms): 15 s on 4 vCPUs (AMD EPYC).", "r²SCAN single point, 2 runs (20 atoms): 35 s (50 k-points, spin-polarised) and 36 s (256 k-points, light settings) on 4 vCPUs (Intel Xeon).", "r²SCAN single point, 31 runs (spin-polarised): from 21 s (20 atoms, 256 k-points, light settings) to 3.6 min (80 atoms, 64 k-points, light settings) on 16 vCPUs, summing to 53 min.", "r²SCAN relaxation (20 atoms, 256 k-points, spin-polarised, 4 steps): 24 s on 16 vCPUs (AMD EPYC).", "r²SCAN single point with band energies (20 atoms, 968 k-points, bands at 124 k-points, spin-polarised): 2.5 min on 16 vCPUs (Intel Xeon).", "r²SCAN single point with density of states (20 atoms, 98 k-points, 784-point k-mesh for the density of states, spin-polarised): 45 s on 16 vCPUs (Intel Xeon).", "r²SCAN+SOC single point with density of states (20 atoms, 98 k-points, 784-point k-mesh for the density of states): 2.9 min on 16 vCPUs (Intel Xeon).", "Together these used 16 vCPU-hours."]}}